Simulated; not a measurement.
{"formula": "ZnSnAsP", "space_group": "Cc", "property": "band gap", "method": {"name": "HSE06, without phonons or spin–orbit coupling, but for the values that name the coupling", "program": "dft", "known_error": "In our tests on 150 semiconductors to which it gave 1 to 4 eV, HSE06 missed the measured gap by 0.3 eV on average, and was up to about 1 eV too narrow in ionic ones."}, "notes": ["The change that spin–orbit coupling makes to the gap is from HSE06 made self-consistent with it."], "values": {"band_gap_eV": 1.14, "gap_type": "direct", "valence_top_at": "Γ", "conduction_bottom_at": "Γ", "least_direct_gap_eV": 1.14, "band_gap_with_spin_orbit_eV": 1.09, "least_direct_gap_with_spin_orbit_eV": 1.09}, "structure": {"cell": {"a": 8.142, "b": 8.142, "c": 7.057, "beta": 125.21}, "sites": [["Zn", "4a", 0, 0.1351, 0], ["Sn", "4a", 0.0123, 0.3784, 0.5003], ["As", "4a", 0.1202, 0.1117, 0.7502], ["P", "4a", 0.1429, 0.3656, 0.2503]], "relaxed_in": "r²SCAN", "starting_structure": "a calculated one from the Open Quantum Materials Database"}, "ground_state": {"method": "r²SCAN", "program": "dft", "energy_above_hull_meV_per_atom": 2, "band_gap_eV": 0.76, "band_gap_with_spin_orbit_eV": 0.71, "magnetic_order": "none"}, "run_times": {"this_property": ["HSE06 single point with band energies (8 atoms, 75 k-points, bands at 4 k-points): 27 s on 16 vCPUs (AMD EPYC).", "HSE06 single point (8 atoms, 16 k-points): 11 s on 16 vCPUs (AMD EPYC).", "HSE06+SOC single point (8 atoms, 16 k-points): 37 s on 16 vCPUs (AMD EPYC).", "Together these used 20 vCPU-minutes."]}}